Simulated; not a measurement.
{"formula": "Ni2GeO4", "space_group": "Fd-3m", "property": "core-level binding energy in X-ray photoemission", "of": {"line": "Ge 3d5/2"}, "method": {"name": "r²SCAN+U (U = 2.4 eV on Ni) without the valence electrons' spin–orbit coupling, with a core electron taken out of one atom in a supercell of 112 atoms, and the valence electrons relaxed (ΔSCF)", "program": "dft", "known_error": "We have set no line with a U against a measurement. Without one, r²SCAN's own energies in crystals with a gap were usually too high, by up to 1.3 eV for a 1s line and 3.8 for others."}, "notes": ["The spins were started in the crystal's antiferromagnetic order.", "Counted from the valence band's top, an energy tells as much of that top as of the atom's charge, and a spectrum that is counted from the Fermi level would lie higher.", "The energies are the calculation's own, with no measured line to set their scale. In the supercell, the DFT code's search for a lower state of the electrons was off. Satellites, vibrations and surfaces are left out.", "The remaining notes are on the crystal's structure and ground state.", "In our tests on oxides of divalent Mn or Ni, the gap in r²SCAN with a U was mostly too narrow, by up to 1.8 eV.", "r²SCAN+U can choose the wrong magnetic order, or give one to a crystal that really has none."], "caution": "The crystal's structure or ground state is in some doubt; see the notes after the results.", "structure": {"origin_choice": 2, "cell": {"a": 8.239}, "sites": [["Ni", "16c", 0, 0, 0], ["Ge", "8b", 0.375, 0.375, 0.375], ["O", "32e", 0.2503, 0.2503, 0.2503]], "relaxed_in": "r²SCAN+U (U = 2.4 eV on Ni)", "starting_structure": "a calculated one from the Materials Project"}, "values": {"binding_energy_from_the_valence_band_top_eV": 30.66, "counted_from": "the valence band's top"}, "ground_state": {"method": "r²SCAN+U", "program": "dft", "energy_above_hull_meV_per_atom": 0, "magnetic_order": "antiferromagnetic"}, "notes_on_the_results": {"notes": ["The same calculation in plain r²SCAN gives 31.04 eV.", "The hole leaves the supercell charged. The DFT code adds 0.43 eV for its periodic images, with the electrons' permittivity of 4.6 to 4.7 that it gives in PBEsol+U.", "The remaining notes are on the crystal's structure and ground state.", "Learned potentials relaxed some other structures of this formula and put them higher, and DFT didn't calculate them, so one may still be lower."]}, "run_times": {"this_property": ["r²SCAN+U single point (28 atoms, 16 k-points, spin-polarised): 15 s on 4 vCPUs (AMD EPYC).", "PBEsol+U DFPT permittivity and Born charges with their ground state (28 atoms, 64 k-points, 240-point k-mesh for the field's response in a reduced basis, spin-polarised): 8.9 min on 32 vCPUs (AMD EPYC).", "pydefect, image-charge correction: 2 s on 4 vCPUs (AMD EPYC).", "r²SCAN+U ΔSCF core-level binding energy from a ground state and a core-hole run (112 atoms, 4 k-points, spin-polarised): 4.2 min on 16 vCPUs (AMD EPYC).", "r²SCAN single point (28 atoms, 16 k-points, spin-polarised): 15 s on 4 vCPUs (AMD EPYC).", "r²SCAN ΔSCF core-level binding energy from a ground state and a core-hole run (112 atoms, 4 k-points, spin-polarised): 3.3 min on 16 vCPUs (AMD EPYC).", "Together these used 6.8 vCPU-hours."]}}